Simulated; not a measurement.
{"material": "amorphous In₂Si₂O₇ on monolayer WSe₂", "family": "amorphous insulators on monolayer channels", "design": {"channel": "WSe2", "host": "Si", "guest": "In", "share": 0.5, "nitrogen": 0}, "what": "one cell of amorphous In₂Si₂O₇", "formula": "In22O77Si22", "method": "Quenched from the melt with the learned potential PET-MAD, which also gave the vibrations, and relaxed with its cell in r²SCAN (our DFT code). The gap with vibrations is from one snapshot, so its difference from the gap at rest is noisy. A gap is at Γ. It passes over one filled level for every 20 anions, and up to as many empty ones that are spread over fewer than ten atoms. The optical permittivity is from r²SCAN in VASP.", "check_against_measurements": {"summary": "This method failed its check, against 20 barriers for holes by photoemission on MoS₂ and WS₂ of one or more layers. A change of insulator was 1.31 eV off (root mean square), where 0.5 was allowed and predicting no change gives 1.28. The values were 1.0 eV off, and the worst, one each of TiO₂ and ZnO, 2.5 eV. Three changes of channel on silica were 0.95 eV off, against 0.57. Six conduction edges by internal photoemission were from 0.4 eV too low to 1.4 eV too high. These figures are from before hydrogen was tethered to the anions in the melt. The channel's gap, which the barrier for electrons subtracts, is unchecked, as are the density, the permittivity and the bonds.", "properties": {}}, "caveats": ["By our own rule, a cell is partly crystallised if its cations' strongest Bragg peak is over half a perfect crystal's. Glassy ones have 0.15 to 0.4 of it, and some lie between.", "The hybrid's gaps of these glasses can miss those of real films by about 2 eV either way. Silica's is 9.9 eV against a measured 8.9 (Afanas'ev and Stesmans, 2000)."], "quench_ps": 14.1, "partly_crystallised": false, "density_g_cm3": 4.243, "optical_permittivity_zz": 2.937, "gap_ev": {"r2scan": 2.684, "hse06": 3.783, "dielectric_dependent_pbe0": 5.429, "dielectric_dependent_pbe0_with_vibrations": 5.305}, "cations": {"In": {"anions_around": 5.182, "median_bond_angstrom": 2.15}, "Si": {"anions_around": 4.0, "median_bond_angstrom": 1.628}}, "largest_force_left_ev_angstrom": 0.049, "structure_from_learned_potential": {"lattice_angstrom": [[11.979, 0.0, 0.0], [0.0, 11.979, 0.0], [0.0, 0.0, 11.979]], "sites_fractional": [["O", 0.2563, 0.8184, 0.2894], ["O", 0.9141, 0.4517, 0.4984], ["O", 0.6828, 0.5095, 0.7673], ["Si", 0.2153, 0.5169, 0.6304], ["Si", 0.1508, 0.9061, 0.8509], ["Si", 0.5746, 0.4403, 0.8171], ["In", 0.5093, 0.6662, 0.9782], ["O", 0.7028, 0.6705, 0.0342], ["O", 0.3829, 0.6129, 0.3642], ["O", 0.6951, 0.8459, 0.169], ["Si", 0.2554, 0.869, 0.4153], ["In", 0.8635, 0.6907, 0.982], ["O", 0.2594, 0.9541, 0.7871], ["Si", 0.6745, 0.7057, 0.1615], ["O", 0.0126, 0.6631, 0.9082], ["O", 0.5218, 0.8517, 0.316], ["In", 0.7854, 0.49, 0.6186], ["O", 0.4983, 0.5113, 0.9049], ["In", 0.1118, 0.4651, 0.2417], ["O", 0.0531, 0.1921, 0.7857], ["O", 0.2791, 0.1134, 0.6323], ["In", 0.4036, 0.439, 0.3102], ["In", 0.385, 0.7254, 0.218], ["O", 0.2739, 0.4474, 0.201], ["In", 0.0122, 0.6779, 0.7319], ["O", 0.9923, 0.3802, 0.9096], ["In", 0.5107, 0.3656, 0.5523], ["O", 0.3562, 0.3692, 0.4807], ["O", 0.858, 0.1118, 0.1783], ["O", 0.9005, 0.7747, 0.6254], ["O", 0.5338, 0.9942, 0.1493], ["O", 0.183, 0.82, 0.9521], ["In", 0.9383, 0.2002, 0.6446], ["O", 0.6971, 0.9941, 0.3112], ["O", 0.852, 0.2156, 0.4898], ["O", 0.6122, 0.0104, 0.5534], ["O", 0.6689, 0.9329, 0.7531], ["In", 0.8312, 0.4402, 0.8479], ["O", 0.2232, 0.2396, 0.9551], ["O", 0.1633, 0.606, 0.7155], ["O", 0.3747, 0.148, 0.8231], ["O", 0.3324, 0.5689, 0.5809], ["In", 0.8924, 0.9198, 0.7378], ["Si", 0.564, 0.2211, 0.3257], ["Si", 0.6055, 0.9263, 0.2408], ["Si", 0.3384, 0.0529, 0.7339], ["O", 0.2487, 0.1692, 0.3988], ["Si", 0.3473, 0.1905, 0.9481], ["O", 0.778, 0.377, 0.3327], ["O", 0.5682, 0.7664, 0.8581], ["O", 0.236, 0.4854, 0.9224], ["O", 0.5383, 0.3488, 0.3695], ["Si", 0.8764, 0.2027, 0.0841], ["O", 0.98, 0.1675, 0.0042], ["Si", 0.5868, 0.0227, 0.6878], ["In", 0.7378, 0.1908, 0.8422], ["Si", 0.3722, 0.6649, 0.4945], ["O", 0.9063, 0.7744, 0.1401], ["O", 0.5827, 0.2125, 0.1961], ["O", 0.1339, 0.9277, 0.4337], ["O", 0.9704, 0.5824, 0.2613], ["O", 0.0648, 0.2929, 0.5655], ["O", 0.3442, 0.6429, 0.0571], ["Si", 0.78, 0.7449, 0.5678], ["In", 0.3594, 0.4506, 0.0366], ["O", 0.2789, 0.7651, 0.4972], ["O", 0.8016, 0.7999, 0.8491], ["O", 0.0691, 0.4903, 0.0803], ["O", 0.9189, 0.329, 0.1219], ["O", 0.349, 0.9661, 0.4335], ["O", 0.0584, 0.9497, 0.2147], ["Si", 0.0393, 0.4027, 0.4872], ["O", 0.2298, 0.392, 0.6878], ["O", 0.6732, 0.1943, 0.4034], ["O", 0.1155, 0.7051, 0.1476], ["Si", 0.9992, 0.709, 0.2192], ["In", 0.8263, 0.5379, 0.3534], ["O", 0.6443, 0.3494, 0.8976], ["O", 0.0638, 0.3649, 0.3616], ["In", 0.5906, 0.3181, 0.0657], ["O", 0.7762, 0.6241, 0.5051], ["O", 0.9043, 0.5424, 0.7286], ["O", 0.0088, 0.7774, 0.3357], ["O", 0.9171, 0.9714, 0.3717], ["O", 0.62, 0.143, 0.7337], ["In", 0.8484, 0.9473, 0.2086], ["In", 0.7785, 0.0377, 0.4693], ["O", 0.8787, 0.0376, 0.6146], ["Si", 0.0053, 0.1128, 0.8857], ["In", 0.1812, 0.8724, 0.1231], ["In", 0.5614, 0.8586, 0.4843], ["In", 0.2402, 0.2548, 0.5488], ["O", 0.4901, 0.7155, 0.5317], ["O", 0.7391, 0.843, 0.4852], ["O", 0.8271, 0.3016, 0.7393], ["Si", 0.9623, 0.4249, 0.0346], ["In", 0.1681, 0.6327, 0.9835], ["O", 0.131, 0.4983, 0.5228], ["O", 0.6894, 0.7343, 0.6709], ["Si", 0.4004, 0.0033, 0.1277], ["O", 0.4562, 0.9896, 0.7004], ["O", 0.6893, 0.3697, 0.5381], ["O", 0.5032, 0.3871, 0.7177], ["O", 0.4706, 0.136, 0.3748], ["O", 0.882, 0.0659, 0.8417], ["In", 0.1544, 0.3487, 0.8427], ["Si", 0.3444, 0.0866, 0.3634], ["O", 0.7283, 0.6439, 0.2636], ["O", 0.3703, 0.08, 0.0235], ["O", 0.4963, 0.4453, 0.1469], ["Si", 0.6755, 0.8, 0.7899], ["O", 0.0873, 0.0087, 0.9138], ["O", 0.8536, 0.506, 0.0089], ["Si", 0.7578, 0.298, 0.4383], ["Si", 0.0344, 0.9117, 0.3449], ["O", 0.3553, 0.8773, 0.1042], ["O", 0.3296, 0.052, 0.2321], ["O", 0.5388, 0.6975, 0.1499], ["O", 0.76, 0.2187, 0.0124], ["O", 0.4318, 0.2893, 0.9877], ["O", 0.0568, 0.8538, 0.7662]]}, "structure_after_r2scan": {"lattice_angstrom": [[12.264, -0.049, 0.215], [-0.049, 11.724, 0.181], [0.215, 0.181, 11.916]], "sites_fractional": [["O", 0.2481, 0.8123, 0.2874], ["O", 0.9179, 0.4582, 0.5001], ["O", 0.6943, 0.4734, 0.7906], ["Si", 0.2117, 0.5285, 0.6671], ["Si", 0.1532, 0.8993, 0.8379], ["Si", 0.5757, 0.4147, 0.8245], ["In", 0.5108, 0.6482, 0.9857], ["O", 0.703, 0.6569, 0.0449], ["O", 0.3782, 0.6159, 0.3732], ["O", 0.6857, 0.8441, 0.1626], ["Si", 0.2456, 0.8758, 0.4072], ["In", 0.8578, 0.6857, 0.9815], ["O", 0.2592, 0.9643, 0.7817], ["Si", 0.6656, 0.7017, 0.1671], ["O", 0.0082, 0.6736, 0.9093], ["O", 0.5216, 0.8486, 0.3217], ["In", 0.7921, 0.4678, 0.6338], ["O", 0.5156, 0.4845, 0.9268], ["In", 0.1142, 0.5137, 0.2491], ["O", 0.0514, 0.1864, 0.7763], ["O", 0.2824, 0.1253, 0.6216], ["In", 0.3939, 0.4331, 0.3257], ["In", 0.3801, 0.7183, 0.2198], ["O", 0.2684, 0.4626, 0.2198], ["In", 0.0153, 0.6637, 0.7309], ["O", 0.0081, 0.3849, 0.9162], ["In", 0.5219, 0.3568, 0.5551], ["O", 0.3685, 0.3814, 0.4974], ["O", 0.8232, 0.1041, 0.1306], ["O", 0.9026, 0.7631, 0.6289], ["O", 0.5333, 0.9965, 0.1497], ["O", 0.1898, 0.8136, 0.9419], ["In", 0.9448, 0.1955, 0.6321], ["O", 0.697, 0.988, 0.3083], ["O", 0.8529, 0.2088, 0.4838], ["O", 0.6216, 0.991, 0.5508], ["O", 0.6522, 0.9457, 0.7694], ["In", 0.8444, 0.4164, 0.8648], ["O", 0.2124, 0.2, 0.9535], ["O", 0.1781, 0.6156, 0.7657], ["O", 0.3732, 0.1636, 0.812], ["O", 0.3113, 0.5792, 0.5899], ["In", 0.907, 0.9103, 0.7366], ["Si", 0.573, 0.2237, 0.3206], ["Si", 0.6027, 0.9259, 0.2407], ["Si", 0.3392, 0.0652, 0.7251], ["O", 0.2699, 0.2035, 0.3799], ["Si", 0.341, 0.1793, 0.9444], ["O", 0.7871, 0.3787, 0.3318], ["O", 0.5731, 0.7569, 0.8675], ["O", 0.2384, 0.4672, 0.9278], ["O", 0.5402, 0.3482, 0.3711], ["Si", 0.8828, 0.2055, 0.0615], ["O", 0.9906, 0.1571, 0.9975], ["Si", 0.5851, 0.0252, 0.6788], ["In", 0.7341, 0.1814, 0.8234], ["Si", 0.3638, 0.6717, 0.5], ["O", 0.9007, 0.7849, 0.1332], ["O", 0.6053, 0.2235, 0.1905], ["O", 0.1233, 0.9302, 0.4237], ["O", 0.9516, 0.5893, 0.2591], ["O", 0.0689, 0.3059, 0.5619], ["O", 0.3427, 0.6396, 0.0537], ["Si", 0.7849, 0.7392, 0.5749], ["In", 0.3384, 0.448, 0.0584], ["O", 0.2772, 0.7777, 0.498], ["O", 0.7971, 0.8066, 0.8508], ["O", 0.0785, 0.4894, 0.0873], ["O", 0.9315, 0.3167, 0.124], ["O", 0.3302, 0.9808, 0.4155], ["O", 0.0692, 0.9541, 0.2004], ["Si", 0.0457, 0.4369, 0.5137], ["O", 0.226, 0.3935, 0.698], ["O", 0.6755, 0.1909, 0.4007], ["O", 0.1054, 0.7017, 0.1521], ["Si", 0.9857, 0.7184, 0.2156], ["In", 0.8153, 0.5439, 0.3638], ["O", 0.6058, 0.2936, 0.8929], ["O", 0.123, 0.4475, 0.4038], ["In", 0.5573, 0.3221, 0.0618], ["O", 0.767, 0.6137, 0.5238], ["O", 0.8973, 0.5392, 0.7443], ["O", 0.9932, 0.7868, 0.331], ["O", 0.918, 0.9906, 0.3492], ["O", 0.628, 0.1524, 0.6989], ["In", 0.8388, 0.9477, 0.1977], ["In", 0.7838, 0.0293, 0.466], ["O", 0.887, 0.0276, 0.6081], ["Si", 0.0018, 0.1025, 0.8774], ["In", 0.1864, 0.8633, 0.1152], ["In", 0.5808, 0.8347, 0.4827], ["In", 0.2405, 0.2707, 0.5398], ["O", 0.4806, 0.7111, 0.5422], ["O", 0.7556, 0.8325, 0.4774], ["O", 0.8359, 0.2991, 0.7256], ["Si", 0.9744, 0.4248, 0.0438], ["In", 0.1682, 0.6256, 0.9547], ["O", 0.0941, 0.5341, 0.5985], ["O", 0.6885, 0.7518, 0.6734], ["Si", 0.4053, 0.0017, 0.1206], ["O", 0.4549, 0.0034, 0.6908], ["O", 0.6943, 0.3644, 0.5363], ["O", 0.5056, 0.4018, 0.7152], ["O", 0.4774, 0.1324, 0.3591], ["O", 0.8796, 0.0599, 0.837], ["In", 0.1579, 0.3281, 0.8517], ["Si", 0.3483, 0.102, 0.3458], ["O", 0.7124, 0.6491, 0.2788], ["O", 0.3867, 0.0621, 0.001], ["O", 0.4764, 0.441, 0.1593], ["Si", 0.6736, 0.8094, 0.7973], ["O", 0.073, 0.9893, 0.9002], ["O", 0.8667, 0.5027, 0.019], ["Si", 0.7603, 0.293, 0.4354], ["Si", 0.0314, 0.9219, 0.3303], ["O", 0.3582, 0.8727, 0.109], ["O", 0.3349, 0.0708, 0.2135], ["O", 0.5337, 0.6888, 0.1546], ["O", 0.8007, 0.2577, 0.9659], ["O", 0.4001, 0.2832, 0.0063], ["O", 0.0706, 0.8447, 0.747]]}, "run_times": ["r²SCAN and HSE06 on the channel in our DFT code, 2 runs (3 to 12 atoms): 24 to 45 s each on 16 vCPUs (AMD EPYC, Intel Xeon).", "melt, quench and vibrations of the glass with PET-MAD, 6 runs (121 atoms): 1,505 to 3,036 s each on 4 vCPUs (AMD EPYC, Intel Xeon).", "r²SCAN relaxation of the glass in our DFT code, 6 runs (121 atoms): 483 to 802 s each on 16 vCPUs (AMD EPYC, Intel Xeon).", "levels of the glass in our DFT code, once with HSE06 and twice with dielectric-dependent PBE0, 6 runs (121 atoms): 249 to 633 s each on 16 vCPUs (AMD EPYC, Intel Xeon).", "melt and quench of the film with PET-MAD, 16 runs (155 atoms): 1,065 to 4,003 s each on 4 vCPUs (AMD EPYC, Intel Xeon).", "relaxation of the sheet on the film with PET-MAD and D3, 16 runs (191 atoms): 547 to 1,160 s each on 4 vCPUs (AMD EPYC).", "r²SCAN+rVV10 relaxation of the stack in our DFT code, 16 runs (191 atoms): 89 to 227 s each on 16 vCPUs (AMD EPYC)."]}